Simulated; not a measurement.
{"formula": "KCuSe", "space_group": "P6_3/mmc", "property": "band gap", "method": {"name": "HSE06, without phonons or spin–orbit coupling, but for the values that name the coupling", "program": "dft", "known_error": "In our tests on 80 compounds of Cu or Ag, HSE06 missed the measured gap by 0.35 eV on average, and was usually too narrow."}, "notes": ["The remaining notes are on the crystal's structure and ground state.", "A real form can lie above another if it is made at high pressure or temperature. DFT can also misrank two forms, as r²SCAN puts rutile above anatase, and hcp Co above bcc."], "values": {"band_gap_eV": 1.35, "gap_type": "direct", "valence_top_at": "Γ", "conduction_bottom_at": "Γ", "least_direct_gap_eV": 1.35, "band_gap_with_spin_orbit_eV": 1.34}, "structure": {"cell": {"a": 4.157, "c": 9.654}, "sites": [["K", "2a", 0, 0, 0], ["Cu", "2c", "1/3", "2/3", 0.25], ["Se", "2d", "1/3", "2/3", 0.75]], "relaxed_in": "r²SCAN", "starting_structure": "a measured one from the Crystallography Open Database"}, "ground_state": {"method": "r²SCAN", "program": "dft", "energy_above_hull_meV_per_atom": 13, "band_gap_eV": 0.61, "magnetic_order": "none"}, "notes_on_the_results": {"notes": ["The gap with spin–orbit coupling is HSE06's, less the 0.01 eV that the coupling takes from the gap in r²SCAN on this structure.", "The remaining notes are on the crystal's structure and ground state.", "Another structure of this formula, one from Alexandria in space group Cmcm, lies 8 meV per atom below the crystal."]}, "run_times": {"this_property": ["HSE06 single point with band energies (6 atoms, 147 k-points, bands at 1 k-point): 24 s on 16 vCPUs (AMD EPYC).", "r²SCAN+SOC single point with band energies (6 atoms, 147 k-points, with a search for the band edges over many further k-points): 8 s on 16 vCPUs (AMD EPYC).", "Together these used 8.5 vCPU-minutes.", "Of these, the runs added for a study of the band edges with spin–orbit coupling (methods run: r²SCAN+SOC) used 2.1 vCPU-minutes.", "A calculation may also rest on runs that weren't added for it."]}}